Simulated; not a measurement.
{"formula": "Na3Sc2PuSe6", "space_group": "C2/m", "property": "refractive index and optical absorption", "method": {"name": "r²SCAN by independent particles, moved to HSE06's gap, without excitons, local fields, phonons or spin–orbit coupling", "program": "dft", "known_error": "We have no test on magnets, and in our tests on 54 other crystals with direct gaps over 1.2 eV, it missed the refractive index measured below the gap by 3% on average."}, "notes": ["Spin–orbit coupling, which is left out, splits a partly filled f shell, and may change the gap and this spectrum markedly.", "The onsets share the error of HSE06's gap. We have no test on such magnets, and in our tests on four magnetic dioxides of actinides HSE06 missed the measured gap by 0.3 eV on average.", "Coordinates of k are in the reciprocal axes of the conventional cell.", "The remaining notes are on the crystal's structure and ground state.", "A partly filled 5f shell has several states in r²SCAN, and a calculation can end in one that is up to 0.1 eV per atom above the lowest, with another gap and another ranking of the magnetic orders.", "r²SCAN puts the filled 5f levels of plutonium too high and the empty ones too low, so the real gap may be much wider than r²SCAN's.", "r²SCAN can choose the wrong magnetic order, or give one to a crystal that really has none."], "caution": "Some of these results are doubtful; see the notes after them.", "structure": {"cell": {"a": 6.977, "b": 12.16, "c": 7.271, "beta": 108.89}, "sites": [["Na", "2a", 0, 0, 0], ["Na", "4g", 0, 0.337, 0], ["Sc", "4h", 0, 0.1674, 0.5], ["Pu", "2d", 0, 0.5, 0.5], ["Se", "4i", 0.2242, 0, 0.724], ["Se", "8j", 0.2499, 0.3244, 0.7238]], "relaxed_in": "r²SCAN", "starting_structure": "a calculated one from the Alexandria database"}, "values": {"refractive_index_at_long_wavelengths": 2.33, "electronic_permittivity": 5.44, "refractive_index_at_589_nm": 2.47, "refractive_index_at_589_nm_by_polarisation": {"nearly perpendicular to the ab plane": 2.29, "at 3° from a": 2.56, "along b": 2.57}, "birefringence_at_long_wavelengths": 0.206, "birefringence_at_589_nm": 0.282, "abbe_number": null, "onset_of_direct_absorption_at_1_per_μm_eV": 2.65, "onset_above_band_gap_eV": 0.74, "onset_of_direct_absorption_at_10_per_μm_eV": 3.41, "direct_absorption_at_589_nm_per_μm": 0, "efficiency_of_an_ideal_solar_cell_0.5_μm_thick_by_direct_absorption_percent": 6.1}, "ground_state": {"method": "r²SCAN", "program": "dft", "energy_above_hull_meV_per_atom": 11, "magnetic_order": "ferromagnetic", "kind_of_order_is_decided_in_this_method": false}, "notes_on_the_results": {"notes": ["Every transition is moved up by 1.61 eV, which makes the least direct gap 2.56 eV, as in HSE06. The band gap in HSE06 is 1.91 eV, and without phonons nothing is absorbed between the two.", "The transition across r²SCAN's least direct gap, at the zone-boundary point k = (0, 1, 0.5), is forbidden or nearly so: its Kane energy 2|p|²/m is under 0.01 eV. The first transition at that point whose mean Kane energy is 1 eV or more lies 2.17 eV higher.", "Some polarisation reaches 1 per μm at 2.63 eV, and at 2.84 eV all of them do, a spread of 0.21 eV. The first polarisation lies along b and the last at 39° from c, 90° apart.", "Up to 10 eV, the mean ε₂, smoothed by 0.1 eV, has peaks of 2.3 at 4.0 eV, 8.1 at 4.8 eV, 7.1 at 6.4 eV and 6.0 at 8.5 eV.", "The mean index rises by 0.1492 from 656 to 486 nm, for an Abbe number of 9.9, which doesn't count, since the crystal absorbs at or near those wavelengths.", "Sunlight (AM1.5G) offers 16.7 mA/cm² above the band gap of 1.91 eV, of which a film 500 nm thick on a mirror, with no reflection at its front, absorbs 4.2 by direct transitions. With only the radiative loss of a perfect absorber with that gap, a film's efficiency would be 6.1%. With so indirect a gap a real film also absorbs with a phonon's help, as silicon does, and could be far more efficient. That is as uncertain as the absorption near the edge.", "The shift exceeds the gap that it corrects, so the strength of the absorption near the edge is uncertain. Where that absorption is strong, the index is uncertain too, even at long wavelengths. In a magnet one shift for all transitions is crude, and those within an ion's own shell, which colour many such crystals, are missing. With Pu, spin–orbit coupling could lower the edge by anything from almost nothing to about 1.2 eV, and no value from this spectrum is corrected for that. If p, d or f levels of Pu form a band edge, spin–orbit coupling mixes them, which can brighten a weak or forbidden transition, though not one that parity forbids, and can shrink the spread between polarisations. r²SCAN misplaces the f levels of Pu, so the transitions from or to them are unreliable.", "The remaining notes are on the crystal's structure and ground state.", "The ground state's moments on plutonium are the spins alone, without the orbital moments that spin–orbit coupling brings. The real moments on plutonium, and their order, may be quite different, or they may vanish.", "The magnetic order is undecided, since the lowest states are too close to rank with confidence.", "The gap depends on the order: in r²SCAN and on the same k-points, another state, with opposed spins and no net moment, has a gap that is 0.10 eV wider."]}, "run_times": {"this_property": ["HSE06 single point with band energies, 2 runs (12 atoms, 3×3×3 k-mesh, bands at 7 k-points, spin-polarised): 7.9 to 31 min each on 16 vCPUs.", "PBEsol+U single point, 2 runs (12 atoms, 12 k-points, spin-polarised): 19 to 32 s each on 4 vCPUs (Intel Xeon).", "PBEsol+U search for the lowest filling of the orbitals (12 atoms, 12 k-points, spin-polarised, light settings): 3.5 min on 4 vCPUs (Intel Xeon).", "r²SCAN single point with independent-particle optics, 2 runs (12 atoms, 180 k-points, spin-polarised): 91 s (1 k-point for the optics, 41 empty bands) and 24 min (76 empty bands, k·p interpolation between the k-points) on 16 vCPUs (Intel Xeon).", "Together these used 17 vCPU-hours."]}}